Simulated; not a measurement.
{"formula": "TaMnPt2", "space_group": "P4/mmm", "property": "relaxed structure and formation energy", "method": {"name": "r²SCAN", "program": "dft", "known_error": "On magnetic metals in our tests, it missed measured formation enthalpies by 0.08 eV per atom and volumes by 2% on average. Its competing phases and elements may have used any of our builds. Put on one zero, their energies agreed within 0.13 meV per atom in nine of ten, but about one magnetic run in fifty ended in another state."}, "notes": ["A learned potential took the relaxation's first steps, and DFT finished it. No distortion of lower symmetry was looked for, except any that an order of spins or orbitals brings, so the crystal may be unstable against one.", "The values with spin–orbit coupling rest on a further run, with no atom moved and the spins started along c. All the others leave it out.", "The hull is built from a list of measured and predicted phases of these elements, in the same method. Most of those were relaxed by a learned potential and then loosely by DFT, which in a few left the potential's cell as it was.", "In our tests the cohesive energies of 22 transition metals missed by 0.4 eV per atom on average, and a compound carries its elements' errors in proportion.", "The states at the Fermi level are averaged over about 0.1 eV.", "The formation energy is relative to bcc Ta, antiferromagnetic δ-Mn (lower in r²SCAN than its usual form) and fcc Pt.", "The magnetic orders were compared without spin–orbit coupling, which is strong on Ta, and can change which is lowest.", "r²SCAN can give a metal moments that are too large, or that the real one lacks, and can choose the wrong order."], "structure": {"cell": {"a": 3.895, "c": 3.969}, "sites": [["Ta", "1a", 0, 0, 0], ["Mn", "1c", 0.5, 0.5, 0], ["Pt", "2e", 0, 0.5, 0.5]], "relaxed_in": "r²SCAN", "before_relaxation": {"source": "a calculated one from the Alexandria database", "space_group": "P4/mmm", "cell": {"a": 3.889, "c": 4.005}, "sites": [["Ta", "1a", 0, 0, 0], ["Mn", "1c", 0.5, 0.5, 0], ["Pt", "2e", 0, 0.5, 0.5]]}}, "values": {"formation_energy_eV_per_atom": -0.622, "energy_above_hull_meV_per_atom": 103, "cohesive_energy_eV_per_atom": 6.26, "band_gap_eV": 0.0, "states_at_fermi_level_per_eV_per_atom": 0.27, "unenhanced_sommerfeld_coefficient_mJ_per_K2_per_mol_of_atoms": 0.63, "density_g_per_cm3": 17.26, "volume_Å3_per_atom": 15.05, "magnetic_order": "ferrimagnetic", "kind_of_order_is_decided_in_this_method": true, "net_moment_μB_per_formula_unit": 1.99, "formation_energy_with_spin_orbit_eV_per_atom": -0.618, "band_gap_with_spin_orbit_eV": 0.0, "states_at_fermi_level_with_spin_orbit_per_eV_per_atom": 0.29, "dimensions_of_bonding": 3, "is_polar": false, "nearest_neighbours_Å": {"Pt–Pt": 2.75, "Ta–Mn": 2.75}, "neighbours": {"Ta": "4 Mn at 2.75 Å and 8 Pt at 2.78 Å [cuboctahedron]", "Mn": "4 Ta at 2.75 Å and 8 Pt at 2.78 Å [cuboctahedron]", "Pt": "4 Pt at 2.75 Å, 4 Ta at 2.78 Å and 4 Mn at 2.78 Å [cuboctahedron]"}, "shortest_distances_of_other_pairs_Å": {"Ta–Ta": 3.89, "Mn–Mn": 3.89}, "lowest_mixture_of_other_formulas": [{"formula": "MnPt", "space_group": "P4/mmm", "share_of_atoms": 0.5, "formation_energy_eV_per_atom": -0.76, "structure_is_from": "the Materials Project"}, {"formula": "TaPt", "space_group": "P4/mmm", "share_of_atoms": 0.5, "formation_energy_eV_per_atom": -0.69, "structure_is_by_analogy": true}], "energy_above_that_mixture_meV_per_atom": 103}, "notes_on_the_results": {"notes": ["Another structure of this formula, one from Alexandria in space group I4/mmm, lies 66 meV per atom below the crystal. That structure has a formation energy of −0.688 eV per atom and 15.2 Å³ per atom, and is listed with 4 atoms in its primitive cell. On its own mesh of k-points, that structure's gap is zero in r²SCAN."]}, "run_times": {"relaxation_and_ground_state": ["The learned potential PET-OMat, first guess at the structure, which DFT may not use (4 atoms): 9 s on 4 vCPUs (Intel Xeon).", "r²SCAN single point, 2 runs (4 atoms, spin-polarised): 11 s (150 k-points) and 24 s (686 k-points, light settings) on 4 vCPUs (Intel Xeon).", "r²SCAN relaxation (4 atoms, 588 k-points, spin-polarised, 5 steps): 21 s on 4 vCPUs (Intel Xeon).", "r²SCAN relaxation, 3 runs (spin-polarised): from 7 s (8 atoms, 300 k-points, 5 steps) to 16 s (8 atoms, 294 k-points, 5 steps) on 16 vCPUs, summing to 32 s.", "r²SCAN single point, 12 runs (spin-polarised): from 11 s (4 atoms, 686 k-points, light settings) to 49 s (16 atoms, 196 k-points, light settings) on 4 vCPUs (Intel Xeon), summing to 4.5 min.", "r²SCAN single point with band energies (4 atoms, 3,528 k-points, bands at 326 k-points, spin-polarised): 14 s on 16 vCPUs (Intel Xeon).", "r²SCAN single point with density of states (4 atoms, 2,662 k-points, spin-polarised): 12 s on 16 vCPUs (Intel Xeon).", "r²SCAN+SOC single point with density of states (4 atoms, 2,662 k-points): 47 s on 16 vCPUs (Intel Xeon).", "Together these used 51 vCPU-minutes."]}}